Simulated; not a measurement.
{"formula": "K2CuVS4", "space_group": "Fddd", "property": "Raman spectrum", "method": {"name": "harmonic modes at Γ, from force constants by displacements in r²SCAN+rVV10, and Born charges and Raman tensors by perturbation theory in r²SCAN, with Placzek's formula for a powder's areas at 532 nm and 300 K, off resonance", "program": "The DFT code, with our own scripts for the modes, their symmetries and their areas", "known_error": "In our tests on 40 insulators, half of 110 measured Raman lines were met within 1.4%, and nine in ten within 7%; the line of largest area was the one that is measured strongest in 8 of 10 crystals (whose spectra we took from memory), and no efficiency was set against a measured one."}, "notes": ["Strongest means of largest area. Widths aren't calculated, and a narrow line may stand taller.", "Only a few kinds of bond are examined in naming a mode's motion, so it may also stretch others.", "The remaining notes are on the crystal's structure and ground state.", "r²SCAN+rVV10 puts Cu's and Ag's filled d levels too high, so such a compound's gap is typically 0.6 to 1.1 eV too narrow, and can close."], "caution": "Some of these results are doubtful; see the notes after them.", "structure": {"origin_choice": 2, "cell": {"a": 5.378, "b": 12.738, "c": 22.366}, "sites": [["K", "16g", 0.125, 0.125, 0.4454], ["Cu", "8a", 0.125, 0.125, 0.125], ["V", "8b", 0.125, 0.125, 0.625], ["S", "32h", 0.1068, 0.2762, 0.9306]], "relaxed_in": "r²SCAN+rVV10", "starting_structure": "a calculated one from the Materials Project"}, "values": {"lines_allowed_by_symmetry": 24, "strongest_line_cm-1": 420, "strongest_line_percent_of_area": 45, "strongest_line_efficiency_1e-9_per_cm_per_sr": 2200, "total_efficiency_1e-9_per_cm_per_sr": 4800, "lines": [{"frequency_cm-1": 37, "symmetry": "B3g", "area_percent_of_strongest": null, "kinetic_energy_and_motion": "S 39%, K 29%, Cu 19%"}, {"frequency_cm-1": 38, "symmetry": "B2g", "area_percent_of_strongest": null, "kinetic_energy_and_motion": "S 43%, Cu 29%, V 17%"}, {"frequency_cm-1": 54, "symmetry": "B3g", "area_percent_of_strongest": "<1", "kinetic_energy_and_motion": "S 62%, K 27%"}, {"frequency_cm-1": 70, "symmetry": "B1g", "area_percent_of_strongest": 5, "kinetic_energy_and_motion": "Cu 56%, S 33%"}, {"frequency_cm-1": 89, "symmetry": "B2g", "area_percent_of_strongest": "<1", "kinetic_energy_and_motion": "K 97%"}, {"frequency_cm-1": 105, "symmetry": "B1g", "area_percent_of_strongest": 1, "kinetic_energy_and_motion": "K 90%"}, {"frequency_cm-1": 107, "symmetry": "B3g", "area_percent_of_strongest": 2, "kinetic_energy_and_motion": "K 54%, S 44%"}, {"frequency_cm-1": 112, "symmetry": "Ag", "area_percent_of_strongest": "<1", "kinetic_energy_and_motion": "K 95%"}, {"frequency_cm-1": 117, "symmetry": "B2g", "area_percent_of_strongest": 1, "kinetic_energy_and_motion": "Cu 44%, S 43%"}, {"frequency_cm-1": 123, "symmetry": "B1g", "area_percent_of_strongest": 3, "kinetic_energy_and_motion": "S 56%, V 19%, Cu 16%"}, {"frequency_cm-1": 128, "symmetry": "B3g", "area_percent_of_strongest": "<1", "kinetic_energy_and_motion": "K 89%"}, {"frequency_cm-1": 131, "symmetry": "B2g", "area_percent_of_strongest": "<1", "kinetic_energy_and_motion": "K 88%"}, {"frequency_cm-1": 189, "symmetry": "B1g", "area_percent_of_strongest": 12, "kinetic_energy_and_motion": "S 73%, V 24%"}, {"frequency_cm-1": 191, "symmetry": "Ag", "area_percent_of_strongest": 33, "kinetic_energy_and_motion": "S 95%"}, {"frequency_cm-1": 200, "symmetry": "B2g", "area_percent_of_strongest": 9, "kinetic_energy_and_motion": "S 74%, V 22%"}, {"frequency_cm-1": 212, "symmetry": "B3g", "area_percent_of_strongest": 5, "kinetic_energy_and_motion": "Cu 60%, S 29%"}, {"frequency_cm-1": 245, "symmetry": "B1g", "area_percent_of_strongest": "<1", "kinetic_energy_and_motion": "S 80%, Cu 20%; stretches Cu–S"}, {"frequency_cm-1": 249, "symmetry": "B2g", "area_percent_of_strongest": 1, "kinetic_energy_and_motion": "S 79%, Cu 20%; stretches Cu–S"}, {"frequency_cm-1": 286, "symmetry": "Ag", "area_percent_of_strongest": 31, "kinetic_energy_and_motion": "S 100%; stretches Cu–S"}, {"frequency_cm-1": 297, "symmetry": "B3g", "area_percent_of_strongest": 6, "kinetic_energy_and_motion": "S 81%; stretches Cu–S"}, {"frequency_cm-1": 420, "symmetry": "Ag", "area_percent_of_strongest": 100, "kinetic_energy_and_motion": "S 100%; stretches V–S"}, {"frequency_cm-1": 478, "symmetry": "B3g", "area_percent_of_strongest": 4, "kinetic_energy_and_motion": "V 56%, S 43%; stretches V–S"}, {"frequency_cm-1": 482, "symmetry": "B2g", "area_percent_of_strongest": 4, "kinetic_energy_and_motion": "S 50%, V 49%; stretches V–S"}, {"frequency_cm-1": 492, "symmetry": "B1g", "area_percent_of_strongest": 4, "kinetic_energy_and_motion": "S 53%, V 46%; stretches V–S"}], "optical_modes_by_where_symmetry_allows_them": {"Raman": "4Ag + 6B1g + 7B2g + 7B3g", "infrared": "5B1u + 6B2u + 6B3u", "neither Raman nor infrared": "4Au"}, "mean_electronic_permittivity": 4.85}, "ground_state": {"method": "r²SCAN+rVV10", "program": "dft", "energy_above_hull_meV_per_atom": 0, "magnetic_order": "none"}, "notes_on_the_results": {"notes": ["Its lines under 50 cm⁻¹ aren't counted among the strongest, in the shares or in the efficiencies. They lie close to the laser's own line, and their areas go nearly as the inverse square of an unsure frequency. As calculated, and in percent of the strongest line above 50 cm⁻¹, those areas are 23 at 37 and 6 at 38 cm⁻¹.", "In the vibration at 420 cm⁻¹, with the largest move of an atom taken as 0.1 Å, the first-order changes of length include +0.10 Å for V–S (2.16 Å long), +0.04 Å for Cu–S (2.28 Å long) and −0.08 to +0.02 Å for K–S (3.25 to 3.41 Å long, and changing most at 3.40).", "With a least direct gap of only 1.66 eV in r²SCAN+rVV10, the Raman strengths are rough, and in our test a gap of 1.2 eV gave ZnO the wrong strongest line. They grow fast as a gap narrows, so any error in the gap shows in them, and a laser of 2.33 eV that is near the real gap, or above it, gives other strengths, by resonance.", "A separate calculation of its harmonic spectrum, by frozen waves, found no imaginary mode at its own wavevectors."]}, "run_times": {"this_property": ["r²SCAN+rVV10 finite-difference Γ-point phonons with their ground state (16 atoms, 48 k-points): 68 s on 16 vCPUs (AMD EPYC).", "r²SCAN DFPT permittivity and Born charges with their ground state (16 atoms, 48 k-points, further k-points of its own for the field's response): 14 s on 16 vCPUs (AMD EPYC).", "r²SCAN DFPT Raman tensors and χ⁽²⁾ with their ground state (16 atoms, 30 k-points, further k-points of its own for the field's response): 2.0 min on 16 vCPUs (Intel Xeon).", "Together these used 55 vCPU-minutes."]}}